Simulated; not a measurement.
{"formula": "Y5Fe2", "space_group": "C2/c", "property": "orbital make-up of the electronic states", "method": {"name": "r²SCAN, with Löwdin's projections of the states", "program": "our DFT code", "known_error": "In our tests on 61 crystals, our DFT code and VASP agreed within 0.05 eV on a centre and 1 point on a share nine times in ten, but another choice of orbitals often changes a share by 10 to 60% of itself, and typically moves a centre by 0.1 eV, or by 0.3 for an early metal's d and 0.7 for a metal's p."}, "notes": ["Our DFT code projects the states on free atoms' orbitals, made orthogonal by Löwdin's method, and our own script averages over energy, so counts and shares are approximate.", "A shell's centre is the mean energy of the middle 80% of its filled states, over all its element's atoms, and its marks are the means around their 10% and 90% points. Its count includes its share of the bonds, so a formally empty shell has one too.", "Energies are from the Fermi level, and states are counted down to −12 eV, or −17 for Y 4d. A shell may have gaps between its marks, so its centre is a mean and needn't be a level. Weight in a distant band can pull a mark far out, and the centre too.", "Densities of states are of both spins, and are converged to about 5%, except beside narrow peaks and in dips. Those at the Fermi level are averaged over about 0.1 eV, so beside a steep edge they take in its tail.", "The rest of the states lies in shells that aren't named, such as most elements' outer s, or in no orbital, as between the atoms. Most metals' empty p shells aren't projected on, so their neighbours' counts and shares take in part of that weight.", "The d shell of Y is wide enough to take in part of the neighbours' states, so its weight in the filled states and at the Fermi level can be too high.", "The remaining notes are on the crystal's structure and ground state.", "r²SCAN puts the magnetic metals Cr, Fe and Co too low in energy beside many of their compounds, so one that has been made can seem unstable, most of all where that element is among its competing phases.", "r²SCAN can give a metal moments that are too large, or that the real one lacks, and can choose the wrong order."], "caution": "The crystal's structure or ground state is in some doubt; see the notes after the results.", "values": {"filled_shells": {"Y 4d": {"electrons_per_atom": 2.1, "centre_eV": -1.28, "lower_mark_eV": -2.8, "upper_mark_eV": -0.2}, "Fe 3d": {"electrons_per_atom": 6.8, "centre_eV": -2.13, "lower_mark_eV": -2.9, "upper_mark_eV": -0.5}}, "states_at_the_fermi_level_per_eV_per_atom": 1.11, "mean_states_per_eV_per_atom_in_ranges_from_the_fermi_level": {"−1.5 to 0 eV": 1.19, "−0.3 to 0 eV": 1.03, "0 to 0.3 eV": 1.01, "0 to 1.5 eV": 1.19}, "shares_at_the_fermi_level_percent": {"Y 4d": 65, "Fe 3d": 20, "the rest": 15}, "states_at_the_fermi_level_per_eV_per_atom_of_its_element": {"Y 4d": 1.01, "Fe 3d": 0.79}}, "structure": {"cell": {"a": 15.924, "b": 6.397, "c": 7.389, "beta": 95.87}, "sites": [["Y", "4e", 0, 0.0872, 0.25], ["Y", "8f", 0.0919, 0.3807, 0.9157], ["Y", "8f", 0.219, 0.0744, 0.3201], ["Fe", "8f", 0.1065, 0.2033, 0.575]], "relaxed_in": "r²SCAN", "starting_structure": "a guess, made by putting other elements into another crystal's structure, and relaxing or resizing it with learned potentials"}, "ground_state": {"method": "r²SCAN", "program": "our DFT code", "energy_above_hull_meV_per_atom": 164, "magnetic_order": "antiferromagnetic"}, "notes_on_the_results": {"notes": ["Within 1.5 eV of the Fermi level the density of states, per eV and atom and averaged over about 0.1 eV, is highest (1.89) at −0.60 eV. It stays above half of that from −1.13 to −0.38 eV. Within 1.5 eV of the Fermi level it is lowest (0.62) at −1.25 eV.", "The remaining notes are on the crystal's structure and ground state.", "Against the structure on which the magnetic orders were first compared, the lowest one's relaxation strains the crystal by up to 3.5% and shifts atoms by up to 0.13 Å."]}, "run_times": {"this_property": ["Our DFT code, r²SCAN single point with density of states (28 atoms, 90 k-points, 495-point k-mesh for the density of states, spin-polarised): 7.1 min on 16 vCPUs (Intel Xeon)."]}}